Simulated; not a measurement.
{"molecule": "CoCl(CO)2", "what": "How dicarbonylchlorocobalt ionises, takes up an electron and breaks into ions, in the gas", "formula": "C2ClCoO2", "ligands": {"CO": "carbonyl"}, "about": "Each species is calculated as one molecule in vacuum, in its lowest form found. Molecules are chosen to fill series, and some have never been made.", "series": ["The ions of MCl(CO)2, in the gas", "The ions of Co(CO)2X, in the gas", "The ions of CoCl(CO)ₙ, in the gas", "Ions by the loss of Cl from MCl(CO)2, in the gas", "Ions by the loss of X from Co(CO)2X, in the gas", "Ions by the loss of Cl from CoCl(CO)ₙ, in the gas", "Ions by the loss of CO from MCl(CO)2, in the gas", "Ions by the loss of CO from Co(CO)2X, in the gas", "Ions by the loss of CO from CoCl(CO)ₙ, in the gas"], "method": {"program": "PySCF 2.15.1, with density fitting. Our own code converges most of its orbitals, by direct minimisation, moves the atoms, and does some of its sums in a faster order.", "structures": "Relaxed in ωB97X-D3(BJ) and def2-TZVP (def2-SVP on C and H past 12 atoms), with core potentials beyond Kr, and with diffuse s and p functions for an anion. Differences of its forces gave the harmonic vibrations. Hirshfeld's charges and spins rest on spherical, spin-restricted Hartree–Fock atoms in their ground configurations, with fractional fillings.", "search": "A neutral's shapes, conformers and spins were searched with the learned potential OrbMol-v2, and then with DFT. Each ion was relaxed in its likely spins, first in def2-SVP, from the neutral's structure, from forms that the potential proposed and, with up to 8 atoms, from stretched and bent ones. It's the lowest form that any start reached, even if its bonds changed. Other isomers weren't searched for, and may lie lower.", "energies": "Differences of single points on those structures, with all electrons and scalar relativity (X2C), in x2c-TZVPPall with diffuse s, p and d functions (on H, x2c-TZVPall with a diffuse s). Each electronic state is the lowest found in ωB97X-D3(BJ), and the other methods start from it. Open shells are unrestricted, and so is a singlet where that was found to lower it. The main method is ωB97M-V, whose VV10 term is added after convergence, and B2GP-PLYP is a double hybrid. Each species has the spin that is lowest in ωB97M-V, unless all three other functionals put another lower. PBE0, and r²SCAN more so, tend to spread a hole or an extra electron too widely, which makes such ions too stable. An anion counts only if it holds its electron, in ωB97M-V and at its own structure, since the energy of one that doesn't depends on the basis.", "CCSD(T)": "On BHandHLYP's determinant of the same state, in x2c-QZVPPall with diffuse s to f functions (on H, x2c-TZVPPall with diffuse s and p). The empty orbitals are cut to the natural ones with fillings over about 10⁻⁴, and MP2 adds the rest. The valence is correlated, with the outer core of groups 1 to 12 and the filled d shell of groups 13 and 14. It isn't extrapolated to a complete basis.", "shared_terms": "Every method's value includes the same spin–orbit shift, from two-component X2C with Boettger's screening, in a split-valence basis, with 30% exact and 70% non-collinear Slater exchange, whose spin part is scaled where a transition metal's spin would otherwise change. In tests that scaling itself lowered a state by up to 0.14 eV (2% of an ionisation energy), and which states had it isn't recorded. The shift can also miss much of a degenerate level's lowering, which matters most in small radicals of heavy metals. Adiabatic values and thresholds are for 0 K, with the same unscaled zero-point energies. Vertical ones have none. An affinity is positive where the anion lies below the neutral.", "neutrals_whose_search_was_refined_in_PBE0-D3(BJ)_in_dft": ["Co(CO)2", "CO"]}, "checks_against_measurements": ["On 24 measured vertical ionisation energies of transition metals' compounds (d⁰ and d¹⁰ halides and oxides, metallocenes and two carbonyls), ωB97M-V is off by a mean of 0.22 eV (2.3%), which passes the limit of 5% that was set beforehand, as do its trends. It had no case like this one, so this counts as unchecked.", "On 23 measured adiabatic ionisation energies of transition metals' compounds (small oxides, carbonyls, Cp compounds and three monofluorides), ωB97M-V is off by a mean of 0.22 eV (2.9%), which passes the limit of 5% that was set beforehand, as do its trends. It had no case like this one, so this counts as unchecked.", "On 36 measured adiabatic electron affinities of transition metals' compounds (mostly oxides and carbonyls, with only two halides), ωB97M-V is off by a mean of 0.20 eV (9.8%), which passes the limit of 12% that was set beforehand, as do its trends. It had no case like this one, so this counts as unchecked.", "On 14 measured vertical detachment energies (two thirds of them of metal halides' closed-shell anions), ωB97M-V is off by a mean of 0.13 eV (2.7%), but that is too few to judge. It gave no value for 1 more. Its mean signed error is -2.0%, and its largest is 0.22 eV. Its differences between related molecules are 17% off, and 5 of the 5 that are clearly not zero have the right sign. The other methods' mean errors are PBE0-D3(BJ) 11.1% on 14, r²SCAN-D4 15.0% on 14, B2GP-PLYP-D3(BJ) 5.4% on 14, CCSD(T) 1.2% on 14.", "On 16 measured thresholds of dissociative ionisation (of halomethanes, three hydrides and three carbonyls), ωB97M-V is off by a mean of 0.25 eV (2.1%), which passes the limit of 3% that was set beforehand, as do its trends. It had no case like this one, so this counts as unchecked.", "Vertical affinities and the other thresholds have no check of their own."], "check_of_the_search": "120 of these molecules, of up to 25 atoms, were drawn at random and calculated again from other starts, with twice the search. Of 63 main-group ones, 59 kept their ionisation energies and adiabatic affinity within 0.05 eV (about 0.5% of an ionisation energy), and in 1 a value changed by over 0.2 eV or only one search found the ion. Of 57 with a transition metal, 54 kept their ionisation energies and adiabatic affinity within 0.05 eV (about 0.5% of an ionisation energy), and in none a value changed by over 0.2 eV or only one search found the ion.", "check_in_a_second_code": "Psi4 1.11 repeated ωB97M-V's single points for 56 small molecules drawn at random, from its own first guess and with no search for the electronic state. Of 99 adiabatic ionisation energies and affinities, 88 agree within 0.02 eV (about 0.2% of an ionisation energy, or 1% of an affinity), and 9 differ by over 0.1 eV. In 8 of those Psi4's total energies are the higher, as they would be if it stopped in a higher state. The median difference is 0.3 meV. ", "doubts": ["Some of these results are doubtful; see the notes after them."], "ionisation": {"vertical_ionisation_energy": {"eV": {"ωB97M-V": 8.96, "PBE0-D3(BJ)": 9.02, "r²SCAN-D4": 9.21, "B2GP-PLYP-D3(BJ)": 9.44, "CCSD(T)": 9.03}, "agreement": "They agree on its sign, and span 0.48 eV (5% of ωB97M-V's).", "of_which_eV": {"spin–orbit": 0.0}}, "adiabatic_ionisation_energy": {"eV": {"ωB97M-V": 8.45, "PBE0-D3(BJ)": 8.63, "r²SCAN-D4": 9.08, "B2GP-PLYP-D3(BJ)": 8.99, "CCSD(T)": 8.66}, "agreement": "They agree on its sign, and span 0.63 eV (7% of ωB97M-V's).", "of_which_eV": {"zero-point": 0.0, "spin–orbit": 0.0}}, "the_ion's_relaxation_from_the_neutral's_structure_in_ωB97M-V_eV": -0.5, "the_orbital_that_is_emptied_in_ωB97M-V": {"percent_on": {"Co 3d": 76, "Cl 3p": 13, "C 2p": 6, "O 2p": 4}, "rms_radius_Å": 1.3, "without_that_electron_it_is_a": "quartet"}}, "attachment": {"vertical_electron_affinity": {"eV": {"ωB97M-V": 1.23, "PBE0-D3(BJ)": 1.4, "r²SCAN-D4": 1.68, "B2GP-PLYP-D3(BJ)": 0.8, "CCSD(T)": 1.51}, "agreement": "They agree on its sign, and span 0.88 eV (72% of ωB97M-V's).", "of_which_eV": {"spin–orbit": 0.0}}, "adiabatic_electron_affinity": {"eV": {"ωB97M-V": 1.54, "PBE0-D3(BJ)": 1.76, "r²SCAN-D4": 2.21, "B2GP-PLYP-D3(BJ)": 1.46, "CCSD(T)": 2.05}, "agreement": "They agree on its sign, and span 0.75 eV (49% of ωB97M-V's).", "of_which_eV": {"zero-point": 0.0, "spin–orbit": 0.0}}, "anion's_vertical_detachment_energy": {"eV": {"ωB97M-V": 1.91, "PBE0-D3(BJ)": 2.02, "r²SCAN-D4": 2.3, "B2GP-PLYP-D3(BJ)": 1.63, "CCSD(T)": 2.19}, "agreement": "They agree on its sign, and span 0.67 eV (35% of ωB97M-V's).", "of_which_eV": {"spin–orbit": 0.0}}, "the_ion's_relaxation_from_the_neutral's_structure_in_ωB97M-V_eV": -0.31, "the_extra_electron's_orbital_in_the_relaxed_anion_in_ωB97M-V": {"percent_on": {"Co 3d": 89, "Co 4s": 10}, "rms_radius_Å": 1.0, "without_that_electron_it_is_a": "triplet"}}, "breaking": {"a_threshold_is": "The least energy that an electron has to bring, for two parts at rest in their lowest forms. An ion can appear later than that, since no barrier or rate of breaking is calculated, and attachment happens only at the molecule's resonances, which aren't calculated either. A negative threshold means that the step gives out energy. To break a bond into neutrals or an ion pair, an electron usually has to excite the molecule first, which can take several eV more than the energy given. Only the breaks that are listed were calculated, and another, such as one within a ligand or the loss of H2 or HX, may need less.", "breaks": [{"parts": [{"species": "Co(CO)2", "name": "dicarbonylcobalt", "spins": {"Co(CO)2": "doublet", "Co(CO)2⁺": "triplet", "Co(CO)2⁻": "singlet"}, "in_ωB97M-V_eV": {"adiabatic ionisation energy": 6.65, "adiabatic electron affinity": 0.69}}, {"species": "Cl", "name": "chlorine atom", "spins": {"Cl": "doublet", "Cl⁺": "triplet", "Cl⁻": "singlet"}, "in_ωB97M-V_eV": {"adiabatic ionisation energy": 12.99, "adiabatic electron affinity": 3.59}}], "thresholds": [{"bond dissociation energy at 0 K": "CoCl(CO)2 → Co(CO)2 + Cl", "eV": {"ωB97M-V": 3.96, "PBE0-D3(BJ)": 3.91, "r²SCAN-D4": 3.9, "B2GP-PLYP-D3(BJ)": 2.97, "CCSD(T)": 3.67}, "agreement": "They agree on its sign, and span 0.99 eV (25% of ωB97M-V's).", "of_which_eV": {"zero-point": -0.03, "spin–orbit": -0.05}}, {"dissociative ionisation": "e⁻ + CoCl(CO)2 → Co(CO)2⁺ + Cl + 2 e⁻", "eV": {"ωB97M-V": 10.61, "PBE0-D3(BJ)": 10.77, "r²SCAN-D4": 11.24, "B2GP-PLYP-D3(BJ)": 10.71, "CCSD(T)": 10.81}, "agreement": "They agree on its sign, and span 0.63 eV (6% of ωB97M-V's).", "of_which_eV": {"zero-point": -0.01, "spin–orbit": -0.04}, "dissociation_energy_of_CoCl(CO)2⁺_into_these_in_ωB97M-V_eV": 2.16}, {"dissociative ionisation": "e⁻ + CoCl(CO)2 → Co(CO)2 + Cl⁺ + 2 e⁻", "eV": {"ωB97M-V": 16.94, "PBE0-D3(BJ)": 16.89, "r²SCAN-D4": 16.92, "B2GP-PLYP-D3(BJ)": 15.85, "CCSD(T)": 16.57}, "agreement": "They agree on its sign, and span 1.09 eV (6% of ωB97M-V's).", "of_which_eV": {"zero-point": -0.03, "spin–orbit": -0.02}, "dissociation_energy_of_CoCl(CO)2⁺_into_these_in_ωB97M-V_eV": 8.49}, {"dissociative attachment": "e⁻ + CoCl(CO)2 → Co(CO)2⁻ + Cl", "eV": {"ωB97M-V": 3.27, "PBE0-D3(BJ)": 3.04, "r²SCAN-D4": 2.86, "B2GP-PLYP-D3(BJ)": 3.42, "CCSD(T)": 3.04}, "agreement": "They agree on its sign, and span 0.56 eV (17% of ωB97M-V's).", "of_which_eV": {"zero-point": -0.04, "spin–orbit": -0.05}, "dissociation_energy_of_CoCl(CO)2⁻_into_these_in_ωB97M-V_eV": 4.81}, {"dissociative attachment": "e⁻ + CoCl(CO)2 → Co(CO)2 + Cl⁻", "eV": {"ωB97M-V": 0.37, "PBE0-D3(BJ)": 0.39, "r²SCAN-D4": 0.33, "B2GP-PLYP-D3(BJ)": -0.54, "CCSD(T)": 0.14}, "agreement": "They disagree on its sign, and span 0.93 eV (251% of ωB97M-V's).", "of_which_eV": {"zero-point": -0.03, "spin–orbit": -0.01}, "dissociation_energy_of_CoCl(CO)2⁻_into_these_in_ωB97M-V_eV": 1.91}, {"ion pair": "e⁻ + CoCl(CO)2 → Co(CO)2⁺ + Cl⁻ + e⁻", "eV": {"ωB97M-V": 7.02, "PBE0-D3(BJ)": 7.25, "r²SCAN-D4": 7.66, "B2GP-PLYP-D3(BJ)": 7.2, "CCSD(T)": 7.29}, "agreement": "They agree on its sign, and span 0.64 eV (9% of ωB97M-V's).", "of_which_eV": {"zero-point": -0.01, "spin–orbit": 0.0}}]}, {"parts": [{"species": "CoCl(CO)", "name": "carbonylchlorocobalt", "spins": {"CoCl(CO)": "triplet", "CoCl(CO)⁺": "quartet", "CoCl(CO)⁻": "doublet"}, "in_ωB97M-V_eV": {"adiabatic ionisation energy": 8.76, "adiabatic electron affinity": 1.63}}, {"species": "CO", "name": "carbon monoxide", "spins": {"CO": "singlet", "CO⁺": "doublet"}, "in_ωB97M-V_eV": {"adiabatic ionisation energy": 14.21}, "notes": ["No form of CO⁻ was found that holds its electron and lies less than 1 eV above CO, in ωB97X-D3(BJ) and without zero-point energy."]}], "thresholds": [{"bond dissociation energy at 0 K": "CoCl(CO)2 → CoCl(CO) + CO", "eV": {"ωB97M-V": 0.83, "PBE0-D3(BJ)": 0.99, "r²SCAN-D4": 1.25, "B2GP-PLYP-D3(BJ)": 0.89, "CCSD(T)": 0.96}, "agreement": "They agree on its sign, and span 0.42 eV (51% of ωB97M-V's).", "of_which_eV": {"zero-point": -0.06, "spin–orbit": -0.01}}, {"dissociative ionisation": "e⁻ + CoCl(CO)2 → CoCl(CO)⁺ + CO + 2 e⁻", "eV": {"ωB97M-V": 9.59, "PBE0-D3(BJ)": 9.85, "r²SCAN-D4": 10.46, "B2GP-PLYP-D3(BJ)": 10.16, "CCSD(T)": 9.85}, "agreement": "They agree on its sign, and span 0.87 eV (9% of ωB97M-V's).", "of_which_eV": {"zero-point": -0.07, "spin–orbit": -0.01}, "dissociation_energy_of_CoCl(CO)2⁺_into_these_in_ωB97M-V_eV": 1.13}, {"dissociative ionisation": "e⁻ + CoCl(CO)2 → CoCl(CO) + CO⁺ + 2 e⁻", "eV": {"ωB97M-V": 15.04, "PBE0-D3(BJ)": 14.97, "r²SCAN-D4": 15.09, "B2GP-PLYP-D3(BJ)": 14.92, "CCSD(T)": 14.96}, "agreement": "They agree on its sign, and span 0.17 eV (1% of ωB97M-V's).", "of_which_eV": {"zero-point": -0.05, "spin–orbit": -0.01}, "dissociation_energy_of_CoCl(CO)2⁺_into_these_in_ωB97M-V_eV": 6.59}, {"dissociative attachment": "e⁻ + CoCl(CO)2 → CoCl(CO)⁻ + CO", "eV": {"ωB97M-V": -0.8, "PBE0-D3(BJ)": -0.66, "r²SCAN-D4": -0.73, "B2GP-PLYP-D3(BJ)": -0.32, "CCSD(T)": -1.03}, "agreement": "They agree on its sign, and span 0.71 eV (89% of ωB97M-V's).", "of_which_eV": {"zero-point": -0.05, "spin–orbit": -0.01}, "dissociation_energy_of_CoCl(CO)2⁻_into_these_in_ωB97M-V_eV": 0.74}, {"ion pair": "e⁻ + CoCl(CO)2 → CoCl(CO)⁻ + CO⁺ + e⁻", "eV": {"ωB97M-V": 13.41, "PBE0-D3(BJ)": 13.32, "r²SCAN-D4": 13.1, "B2GP-PLYP-D3(BJ)": 13.71, "CCSD(T)": 12.97}, "agreement": "They agree on its sign, and span 0.74 eV (6% of ωB97M-V's).", "of_which_eV": {"zero-point": -0.05, "spin–orbit": -0.01}}]}], "notes": ["In ωB97M-V the lowest dissociative ionisation here is e⁻ + CoCl(CO)2 → CoCl(CO)⁺ + CO + 2 e⁻, at 9.59 eV. It's the lowest in the other methods too.", "In ωB97M-V the lowest dissociative attachment here is e⁻ + CoCl(CO)2 → CoCl(CO)⁻ + CO, at -0.80 eV. Another is lower in B2GP-PLYP-D3(BJ)."]}, "structures": [{"species": "CoCl(CO)2", "spin": "triplet", "⟨S²⟩_in_ωB97M-V": 2.04, "spins_relaxed": ["singlet", "triplet"], "electronic_energies_of_other_low_spins_over_this_one_eV": {"singlet": {"ωB97M-V": 0.55, "PBE0-D3(BJ)": 0.52, "r²SCAN-D4": 0.46, "B2GP-PLYP-D3(BJ)": 0.45, "note": "This is a mixture of spins (⟨S²⟩ is 0.85 in ωB97M-V), so the pure singlet's gap may differ much. It's probably about twice as large."}}, "starts_relaxed": {"by the learned potential": 22, "by DFT": 10}, "in_ωB97X-D3(BJ)": {"parts": [{"part": "Co", "count": 1, "Hirshfeld_charge_e": 0.19, "Hirshfeld_spin": 1.95}, {"part": "Cl", "count": 1, "distances_Å": {"Co–Cl": 2.147}, "Hirshfeld_charge_e": -0.33, "Hirshfeld_spin": 0.09}, {"part": "CO", "count": 2, "distances_Å": {"Co–C": 1.895}, "Hirshfeld_charge_e": 0.07, "Hirshfeld_spin": -0.02}], "angles_degrees": {"C–Co–C": [101], "C–Co–Cl": [129, 130]}, "zero_point_energy_eV": 0.441, "harmonic_wavenumbers_cm⁻¹": "45 58 70 271 316 323 330 367 444 475 2177 2230", "atoms_Å": "Co 0.000 0.000 0.000; Cl 0.539 -2.078 0.024; C -1.698 0.808 0.234; O -2.720 1.266 0.376; C 1.101 1.520 -0.268; O 1.778 2.409 -0.432"}}, {"species": "CoCl(CO)2⁺", "spin": "quartet", "⟨S²⟩_in_ωB97M-V": 3.76, "spins_relaxed": ["doublet", "quartet"], "electronic_energies_of_other_low_spins_over_this_one_eV": {"doublet": {"ωB97M-V": 0.5, "PBE0-D3(BJ)": 0.46, "r²SCAN-D4": 0.09, "B2GP-PLYP-D3(BJ)": 0.5}}, "starts_relaxed": {"by the learned potential": 36, "by DFT": 15}, "in_ωB97X-D3(BJ)": {"parts": [{"part": "Co", "count": 1, "Hirshfeld_charge_e": 0.53, "Hirshfeld_spin": 2.62}, {"part": "Cl", "count": 1, "distances_Å": {"Co–Cl": 2.071}, "Hirshfeld_charge_e": -0.11, "Hirshfeld_spin": 0.28}, {"part": "CO", "count": 2, "distances_Å": {"Co–C": 2.084}, "Hirshfeld_charge_e": 0.29, "Hirshfeld_spin": 0.05}], "angles_degrees": {"C–Co–C": [116], "C–Co–Cl": [117]}, "zero_point_energy_eV": 0.439, "harmonic_wavenumbers_cm⁻¹": "49 52 65 253 262 286 300 303 311 482 2354 2357", "atoms_Å": "Co 0.000 0.000 0.000; Cl 0.596 -1.859 0.689; C -1.929 0.615 0.496; O -2.964 0.872 0.813; C 1.460 1.486 -0.064; O 2.295 2.221 -0.055"}}, {"species": "CoCl(CO)2⁻", "spin": "doublet", "⟨S²⟩_in_ωB97M-V": 1.03, "spins_relaxed": ["doublet", "quartet"], "starts_relaxed": {"by the learned potential": 36, "by DFT": 9}, "in_ωB97X-D3(BJ)": {"parts": [{"part": "Co", "count": 1, "Hirshfeld_charge_e": -0.11, "Hirshfeld_spin": 1.22}, {"part": "Cl", "count": 1, "distances_Å": {"Co–Cl": 2.212}, "Hirshfeld_charge_e": -0.44, "Hirshfeld_spin": 0.08}, {"part": "CO", "count": 2, "distances_Å": {"Co–C": 1.764}, "Hirshfeld_charge_e": -0.22, "Hirshfeld_spin": -0.15}], "angles_degrees": {"C–Co–C": [96], "C–Co–Cl": [132]}, "zero_point_energy_eV": 0.438, "harmonic_wavenumbers_cm⁻¹": "60 78 80 263 295 354 406 494 508 576 1918 2040", "atoms_Å": "Co 0.000 0.000 0.000; Cl 0.570 -2.137 0.030; C -1.556 0.808 0.194; O -2.536 1.416 0.310; C 0.953 1.466 -0.229; O 1.503 2.477 -0.371"}}], "notes_on_the_results": {"doubts": ["ωB97M-V is 0.51 eV from CCSD(T) for the adiabatic electron affinity (and over 0.35 eV for 2 thresholds), so the main value is unsure.", "CCSD(T) is unsure, since its triples move it by 0.74 eV for e⁻ + CoCl(CO)2 → CoCl(CO)⁺ + CO + 2 e⁻ (and over 0.6 eV for the adiabatic ionisation energy).", "The double hybrid lies 1.03 eV outside the other functionals' range for e⁻ + CoCl(CO)2 → Co(CO)2 + Cl⁺ + 2 e⁻ (and over 0.6 eV for 2 more thresholds). Either side may be wrong, as where one determinant describes a species badly.", "In ωB97M-V, CoCl(CO)2⁻ is a mixture of spins (⟨S²⟩ is 1.03, against 0.75 for a pure doublet), and no energy is corrected for that.", "In the reference determinant of B2GP-PLYP-D3(BJ), Co(CO)2 is a mixture of spins (⟨S²⟩ is 0.92, against 0.75 for a pure doublet), which makes B2GP-PLYP-D3(BJ) less sure.", "The methods disagree on the spin of Co(CO)2⁻: the triplet is lower in B2GP-PLYP-D3(BJ), by up to 0.11 eV. The relaxed Co(CO)2⁻ is taken as the singlet in every method.", "In ωB97M-V, Co(CO)2⁻ is a mixture of spins (⟨S²⟩ is 1.20, against 0.00 for a pure singlet), and no energy is corrected for that.", "In ωB97M-V, CoCl(CO)⁻ is a mixture of spins (⟨S²⟩ is 0.95, against 0.75 for a pure doublet), and no energy is corrected for that.", "In ωB97M-V, CoCl(CO)2⁻ at the neutral's structure is a mixture of spins (⟨S²⟩ is 1.28, against 0.75 for a pure doublet), and no energy is corrected for that."]}, "run_times": ["search over shapes, conformers and spins, with the learned potential OrbMol-v2, 2 runs (4 to 6 atoms): 21 to 24 s each on 4 vCPUs (AMD EPYC).", "ωB97X-D3(BJ) relaxations of a neutral species, with its vibrations, and its single points in four functionals and with spin–orbit coupling, and its ions at that structure, its Hartree–Fock orbitals and its dipole in small fields, in PySCF, 5 runs (1 to 6 atoms): 20 to 3,377 s each on 4 vCPUs (AMD EPYC).", "CCSD(T) in a quadruple-zeta basis, in PySCF, 18 runs (4 to 6 atoms): 399 to 2,811 s each on 16 vCPUs (AMD EPYC, Intel Xeon).", "search over the ions' shapes, conformers and spins, with the learned potential OrbMol-v2, 3 runs (4 to 6 atoms): 20 to 34 s each on 4 vCPUs (AMD EPYC).", "ωB97X-D3(BJ) relaxations of a cation, with its vibrations, and its single points in four functionals and with spin–orbit coupling, in PySCF, 5 runs (1 to 6 atoms): 14 to 1,900 s each on 4 vCPUs (AMD EPYC).", "ωB97X-D3(BJ) relaxations of an anion, with its vibrations, and its single points in four functionals and with spin–orbit coupling, in PySCF, 4 runs (1 to 6 atoms): 13 to 1,553 s each on 4 vCPUs (AMD EPYC).", "CCSD(T) in a quadruple-zeta basis, in PySCF, 5 runs (1 to 2 atoms): 6 to 11 s each on 4 vCPUs (AMD EPYC).", "ωB97X-D3(BJ) relaxations of an anion, in PySCF (2 atoms): 14 s on 4 vCPUs (AMD EPYC)."]}